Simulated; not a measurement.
{"formula": "SrMn(PO4)2", "space_group": "P-1", "property": "Bader charges", "method": {"name": "r²SCAN+U (U = 1.7 eV on Mn), with Bader's analysis of the density", "program": "our DFT code", "known_error": "In our tests on over 100 crystals, our DFT code's and VASP's mean charges of an element differed by 0.01 e in the median, and by about 0.3 e at most, in perchlorates, where our DFT code's match a calculation with all the electrons."}, "notes": ["Sites are numbered by element in the order of the structure's list, and are given only where an element's atoms differ by 0.05 e or more.", "A Bader charge is not an oxidation state: in a salt it's usually smaller, and in an alloy it also counts how the atoms share the space.", "Our own script averages the atoms' charges, and gives any maximum of the density on a bond between two like atoms of a non-metal or metalloid to those atoms.", "The remaining notes are on the crystal's structure and ground state.", "In our tests on oxides, the gap in r²SCAN with a U missed measured ones by 0.5 eV on average, and was about as often too wide as too narrow.", "r²SCAN+U can choose the wrong magnetic order, or give one to a crystal that really has none."], "caution": "The crystal's structure or ground state is in some doubt; see the notes after the results.", "structure": {"cell": {"a": 5.43, "b": 6.802, "c": 8.954, "alpha": 109.1, "beta": 99.92, "gamma": 98.91}, "sites": [["Sr", "2i", 0.2825, 0.2519, 0.0404], ["Mn", "2i", 0.3489, 0.6533, 0.438], ["P", "2i", 0.1338, 0.4655, 0.6927], ["P", "2i", 0.3795, 0.9546, 0.2465], ["O", "2i", 0.0452, 0.7489, 0.4372], ["O", "2i", 0.0784, 0.4029, 0.3002], ["O", "2i", 0.1258, 0.9389, 0.1388], ["O", "2i", 0.2561, 0.476, 0.8588], ["O", "2i", 0.3583, 0.5316, 0.614], ["O", "2i", 0.3887, 0.7307, 0.2642], ["O", "2i", 0.4024, -0.0174, 0.8243], ["O", "2i", 0.4029, 0.1188, 0.4201]], "relaxed_in": "r²SCAN+U (U = 1.7 eV on Mn)", "starting_structure": "a calculated one from the Materials Project"}, "values": {"mean_charges_e": {"Sr": 1.71, "Mn": 2.02, "P": 3.85, "O": -1.43}, "charges_of_unlike_sites_e": {"O1": -1.26, "O2": -1.39, "O3": -1.55, "O4": -1.54, "O5": -1.44, "O6": -1.35, "O7": -1.54, "O8": -1.36}, "mean_basin_volumes_Å3": {"Sr": 17.0, "Mn": 7.1, "P": 2.9, "O": 15.0}}, "ground_state": {"method": "r²SCAN+U", "program": "our DFT code", "energy_above_hull_meV_per_atom": 100, "magnetic_order": "ferromagnetic", "kind_of_order_is_decided_in_this_method": false}, "notes_on_the_results": {"notes": ["The remaining notes are on the crystal's structure and ground state.", "The crystal's relaxation moved far from the starting structure.", "The crystal lies 100 meV per atom above another structure of this formula, one from OQMD in space group C2/m.", "The magnetic order is undecided, since the lowest states are too close to rank with confidence."]}, "run_times": {"this_property": ["Our DFT code, r²SCAN+U single point with Bader charges (24 atoms, 140 k-points, spin-polarised): 85 s on 16 vCPUs (Intel Xeon)."]}}